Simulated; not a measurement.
{"formula": "C13H11Cl2N2Sb", "space_group": "P2_1/m", "property": "Mössbauer parameters", "of": {"nucleus": "121Sb"}, "method": {"name": "r²SCAN+rVV10", "program": "dft", "known_error": "In our tests its isomer shifts missed 16 measured ones by 0.5 mm/s on average, and its quadrupole couplings missed 83 measured ones of various elements, three of them Sb's, by 10% in the median."}, "notes": ["The parameters are for atoms at rest. Velocities are for the γ ray of 37.13 keV. The coupling is eQVzz, for the ground level's tabulated quadrupole moment Q of −543 mb (Stone, IAEA, INDC(NDS)-0833, 2021).", "The isomer shift is against InSb, from the density at the nucleus by a straight line that is fitted to the measured shifts of 16 sites. In our tests that line put InSb itself at +0.47 mm/s, and not at zero. How well it ranks similar crystals hasn't been tested.", "Spin–orbit coupling is left out, which can move the gradients at and beside Sb. In our tests it moved some heavy elements' by next to nothing, and Bi's in Bi₂Se₃ by over half.", "The remaining notes are on the crystal's structure and ground state.", "In a crystal of molecules, the gap in r²SCAN+rVV10 was typically 35 to 45% narrower than by G₀W₀ in our tests."], "values": {"sites": {"Sb": {"isomer_shift_mm_per_s": -5.55, "quadrupole_coupling_mm_per_s": 31.16, "Vzz_1e21_V_per_m2": -71.1, "asymmetry": 0.04, "Vzz_axis": "towards a neighbouring C"}}}, "structure": {"cell": {"a": 5.364, "b": 15.98, "c": 7.607, "beta": 96.16}, "sites": [["N", "4f", 0.1335, 0.1648, 0.1403], ["H", "2e", 0.1674, 0.25, 0.6466], ["H", "4f", 0.0087, 0.5333, 0.2436], ["H", "4f", 0.0302, 0.6941, 0.2196], ["H", "4f", 0.2815, 0.0525, 0.0701], ["H", "4f", 0.3066, 0.5383, 0.5891], ["H", "4f", 0.4905, 0.6726, 0.4951], ["C", "2e", 0.084, 0.25, 0.7711], ["C", "4f", 0.0082, 0.5342, 0.7554], ["C", "4f", 0.0287, 0.7053, 0.765], ["C", "4f", 0.146, 0.0818, 0.1465], ["C", "4f", 0.1807, 0.5739, 0.663], ["C", "4f", 0.194, 0.6617, 0.6646], ["C", "4f", 0.366, 0.7075, 0.5713], ["Sb", "2e", 0.3882, 0.25, 0.9771], ["Cl", "4f", 0.4736, 0.6088, 0.1736]], "relaxed_in": "r²SCAN+rVV10", "starting_structure": "a measured one from the Crystallography Open Database"}, "ground_state": {"method": "r²SCAN+rVV10", "program": "dft", "energy_above_hull_meV_per_atom": 206, "magnetic_order": "none"}, "notes_on_the_results": {"notes": ["By Löwdin's projections, Sb's valence shell holds 1.78 s and 2.20 p electrons, of which the p orbital along the axis of Vzz holds 1.03 electrons, and the two across it 0.58 each on average. These counts move charge from anions to cations, so they compare only between sites with like neighbours, and to about 0.03 electron. In our tests such counts followed large changes of a gradient, but not always those of about 10%. In a few test crystals an s electron was worth about −19 mm/s of shift, and a p electron +1."]}, "run_times": {"this_property": ["r²SCAN+rVV10 single point with electric field gradients (58 atoms, 72 k-points): 21 s on 16 vCPUs (AMD EPYC).", "r²SCAN+rVV10 single point (58 atoms, 72 k-points): 35 s on 16 vCPUs (AMD EPYC).", "Together these used 15 vCPU-minutes."]}}